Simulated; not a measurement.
{"formula": "SrCuZn", "space_group": "P-6m2", "property": "optical response and colour of a metal", "method": {"name": "r²SCAN", "program": "dft", "known_error": "In our tests on 21 metals, its reflectance near 633 nm missed the measured one by 4 percentage points in the median, but by 19 to 28 in copper, TiN and AuAl₂, and in an earlier test by 38 in VN."}, "notes": ["The spectrum is that of independent particles, without local fields or spin–orbit coupling. The free electrons' damping isn't calculated, but taken as 0.1 eV. The transitions between bands are smeared by 0.1 eV, and their lifetimes, which would smooth peaks and dips, are left out.", "A reflectance is a flat surface's at normal incidence, and the colour is that of its mirror reflection in daylight. They and ε are means over polarisations. The film is free-standing and has that mean ε, and the sunlight is AM1.5G. The sphere is far smaller than the wavelength, and a value for a range is a mean over photon energy.", "r²SCAN puts the filled d bands of Cu too high, so any transitions from them begin too low, in a true metal by some tenths of an eV.", "The lowest plasmon is taken as the first energy at which ε₁ rises through zero with an ε₂ under 2, or under 5 if that zero is sharp. The strongest peak of energy loss can lie far higher."], "values": {"unscreened_plasma_energy_of_free_electrons_eV": 5.78, "least_unscreened_plasma_energy_over_polarisations_eV": 4.72, "polarisation_of_plasmon_and_onset": "across c", "lowest_plasmon_eV": 7.14, "interband_onset_eV": null, "reflectance_percent": {"450 nm": 66, "550 nm": 66, "633 nm": 64, "650 nm": 64}, "permittivity_at_633_nm": {"ε1": -12, "ε2": 9.1}, "interband_ε2": {"0.5 eV": 60, "0.75 eV": 21, "1 eV": 9.1, "1.25 eV": 12, "1.5 eV": 21, "2 eV": 8.2, "3 eV": 4.6, "5 eV": 2.0}, "plasmonic_quality_−ε1/ε2_at_633_nm": 1.3, "colour_CIELAB": {"L*": 85, "a*": -1, "b*": 1, "C*": 2}, "sunlight_absorbed_by_an_opaque_piece_percent": 29, "daylight_through_a_10_nm_film_percent": 44, "width_of_hyperbolic_range_eV": 0.0, "absorption_of_a_small_sphere_in_water_um2_per_um3": {"400 to 700 nm": 30, "700 to 1350 nm": 8.4}, "mean_interband_ε2_from_800_to_2500_nm": 21}, "structure": {"cell": {"a": 4.33, "c": 4.367}, "sites": [["Sr", "1a", 0, 0, 0], ["Cu", "1d", "1/3", "2/3", 0.5], ["Zn", "1f", "2/3", "1/3", 0.5]], "relaxed_in": "r²SCAN", "starting_structure": "a calculated one from the Alexandria database"}, "ground_state": {"method": "r²SCAN", "program": "dft", "energy_above_hull_meV_per_atom": 30, "magnetic_order": "none"}, "notes_on_the_results": {"notes": ["The free electrons' plasma energy is 5.78 eV (6.2 across c and 4.7 along c). The plasmon is given for light polarised across c, where the crystal conducts best. With the transitions between bands, the lowest plasmon lies at 7.14 eV, where that polarisation's ε₁ rises through zero and ε₂, with the free electrons' part, is 1.6. By axis, the lowest plasmons are: 7.14 eV across c and none under 8 eV (a zero at 1.83 eV is too damped) along c.", "Up to 8 eV, the mean ε₂ of the transitions between bands has local peaks of 21 at 1.5 eV and 2.7 at 6.4 eV. For light polarised across c, the ε₂ of the transitions between bands is already over 1 at 0.3 eV, the lowest energy that is looked at, so no onset is given. A clear window, in which it stays under 1 just above the plasmon, is looked for only where the plasmon lies under 5 eV.", "At 633 nm, by axis, ε is −18 + 10i across c and 0.87 + 6.2i along c. Depending on the polarisation, it reflects 80% across c and 32% along c, a contrast of 49 points by the unrounded values.", "Between 0.5 and 5 eV, a small sphere of it in water absorbs with its most prominent peak at 4.41 eV, where its cross-section for each volume is 189 μm² per μm³ and ε is −3.0 + 1.7i for the polarisation that absorbs most. The sphere's plasmon needs ε₁ near −3.5 and a small ε₂.", "From 4.49 eV to 5.63 eV, ε₁ is negative for one polarisation and positive for another, and that is the widest of several such stretches. But to count as hyperbolic it has to be larger in size than ε₂ in both, and no such range is 0.05 eV wide. Within that stretch it comes nearest at 4.64 eV, where ε is −2.1 + 1.4i across c and 0.88 + 2.9i along c."]}, "run_times": {"this_property": ["r²SCAN single point with independent-particle optics (3 atoms, 10×10×10 k-mesh, 48 bands, k·p interpolation between the k-points): 34 s on 4 vCPUs (AMD EPYC)."]}}